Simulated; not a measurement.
{"formula": "Li4Ca(BO3)2", "space_group": "Pnnm", "property": "phonon spectrum", "method": {"name": "harmonic phonons by finite displacements in r²SCAN", "program": "The DFT code for the forces and phonopy 4.13 for the interpolation, with our own scripts for the force constants and sums", "known_error": "In our tests of r²SCAN on insulators without moments, the highest optical frequency at Γ, without any longitudinal shift, was typically 1.3% from the measured one (91 crystals) and the entropy at 298 K 1.2% (62), with nine in ten within about 6 and 4%, but one soft polar mode was 30% too low."}, "notes": ["The force constants are from frozen waves at 8 distinct wavevectors, on a superlattice that is at least 6 Å across.", "The LO–TO splitting is from Born charges and ε∞ found by perturbation theory with r²SCAN.", "On a superlattice under 10 Å across the displacements may be off by 5% or more, since it has few of the long waves on which they rest.", "The sums over the modes are given whether or not the crystal survives to each temperature, and leave out anharmonicity and thermal expansion.", "An instability between the calculated wavevectors could be missed, as could a weak one to a uniform strain.", "The Debye temperature is that of a Debye spectrum with the same mean frequency, and can lie far from the usual one, which rests on the sound waves.", "The dispersion's lines are in the reciprocal axes of the conventional cell, and run from Γ up to the wave that doubles the primitive cell. A point with * is interpolated, which is least sure for the lowest branches, and can make a real mode imaginary. At ζ = 0 the longitudinal modes have their shift for that direction. On a superlattice under 10 Å across, a low mode with * can be off by half or more, as one was in our test of HfVGe.", "Wavevectors q are in the reciprocal axes of the conventional cell.", "The remaining notes are on the crystal's structure and ground state.", "The gap in r²SCAN is typically 20 to 30% too narrow, by our tests."], "structure": {"cell": {"a": 8.055, "b": 9.211, "c": 3.464}, "sites": [["Li", "4g", 0.169, 0.4523, 0], ["Li", "4g", 0.4854, 0.8019, 0], ["Ca", "2a", 0, 0, 0], ["B", "4g", 0.2274, 0.7098, 0], ["O", "4g", 0.0711, 0.6499, 0], ["O", "4g", 0.2526, 0.8584, 0], ["O", "4g", 0.3647, 0.6188, 0]], "relaxed_in": "r²SCAN", "starting_structure": "a calculated one from the Materials Project"}, "values": {"has_imaginary_modes": false, "highest_frequency_cm-1": 1394, "optical_frequencies_at_gamma_cm-1": [94, 101, 125, 133, 135, 138, 160, 180, 185, 198, 209, 217, 218, 218, 219, 222, 223, 241, 246, 246, 273, 287, 293, 308, 309, 314, 320, 322, 322, 344, 359, 364, 379, 381, 382, 394, 416, 430, 435, 442, 453, 458, 486, 525, 525, 530, 534, 534, 537, 540, 565, 599, 604, 613, 615, 633, 644, 647, 651, 745, 745, 745, 746, 926, 928, 932, 935, 1221, 1224, 1232, 1286, 1305, 1330, 1346, 1394], "frequencies_at_zone_boundary_cm-1": {"q = (0, 1/2, 0)": [61, 61, 87, 87, 125, 125, 126, 126, 170, 170, 171, 171, 175, 175, 212, 212, 213, 213, 236, 236, 260, 260, 268, 268, 290, 290, 292, 292, 321, 321, 324, 324, 354, 354, 361, 361, 380, 380, 418, 418, 437, 437, 446, 446, 506, 506, 525, 525, 534, 534, 535, 535, 569, 569, 608, 608, 612, 612, 638, 638, 648, 648, 745, 745, 746, 746, 929, 929, 932, 932, 1234, 1234, 1275, 1275, 1331, 1331, 1394, 1394], "q = (1/2, 0, 0)": [75, 75, 98, 98, 121, 121, 126, 126, 156, 156, 161, 161, 178, 178, 222, 222, 230, 230, 235, 235, 246, 246, 276, 276, 289, 289, 297, 297, 321, 321, 331, 331, 361, 361, 366, 366, 380, 380, 405, 405, 435, 435, 444, 444, 462, 462, 530, 530, 530, 530, 564, 564, 576, 576, 604, 604, 622, 622, 633, 633, 652, 652, 745, 745, 746, 746, 927, 927, 933, 933, 1221, 1221, 1288, 1288, 1353, 1353, 1374, 1374], "q = (1/2, 1/2, 0)": [85, 85, 97, 97, 108, 108, 123, 123, 166, 166, 170, 170, 197, 197, 224, 224, 227, 227, 232, 232, 241, 241, 269, 269, 289, 289, 295, 295, 321, 321, 332, 332, 342, 342, 361, 361, 380, 380, 413, 413, 438, 438, 450, 450, 461, 461, 530, 530, 530, 530, 565, 565, 581, 581, 615, 615, 616, 616, 631, 631, 640, 640, 745, 745, 745, 745, 930, 930, 931, 931, 1235, 1235, 1280, 1280, 1355, 1355, 1369, 1369], "q = (0, 0, 1/2)": [114, 114, 154, 154, 157, 157, 175, 175, 196, 196, 202, 202, 227, 227, 240, 240, 257, 257, 258, 258, 284, 284, 284, 284, 323, 323, 325, 325, 337, 337, 339, 339, 366, 366, 367, 367, 382, 382, 429, 429, 437, 437, 441, 441, 494, 494, 525, 525, 527, 527, 557, 557, 560, 560, 592, 592, 598, 598, 626, 626, 628, 628, 785, 785, 787, 787, 921, 921, 923, 923, 1212, 1212, 1226, 1226, 1275, 1275, 1296, 1296], "q = (1/2, 0, 1/2)": [116, 116, 134, 134, 151, 151, 168, 168, 203, 203, 208, 208, 219, 219, 246, 246, 251, 251, 281, 281, 285, 285, 298, 298, 314, 314, 324, 324, 325, 325, 343, 343, 351, 351, 375, 375, 381, 381, 429, 429, 437, 437, 448, 448, 489, 489, 527, 527, 530, 530, 556, 556, 562, 562, 595, 595, 596, 596, 626, 626, 626, 626, 785, 785, 787, 787, 922, 922, 923, 923, 1217, 1217, 1222, 1222, 1276, 1276, 1295, 1295], "q = (1/2, 1/2, 1/2)": [123, 123, 143, 143, 144, 144, 162, 162, 200, 200, 211, 211, 220, 220, 251, 251, 256, 256, 276, 276, 289, 289, 294, 294, 312, 312, 313, 313, 329, 329, 337, 337, 354, 354, 373, 373, 393, 393, 429, 429, 440, 440, 444, 444, 490, 490, 528, 528, 529, 529, 556, 556, 561, 561, 595, 595, 596, 596, 623, 623, 629, 629, 785, 785, 787, 787, 922, 922, 923, 923, 1216, 1216, 1223, 1223, 1277, 1277, 1294, 1294], "q = (0, 1/2, 1/2)": [130, 130, 133, 133, 158, 158, 167, 167, 197, 197, 212, 212, 233, 233, 241, 241, 259, 259, 264, 264, 277, 277, 286, 286, 311, 311, 323, 323, 340, 340, 342, 342, 353, 353, 376, 376, 387, 387, 428, 428, 436, 436, 445, 445, 491, 491, 524, 524, 528, 528, 555, 555, 562, 562, 594, 594, 598, 598, 624, 624, 630, 630, 785, 785, 787, 787, 921, 921, 923, 923, 1216, 1216, 1222, 1222, 1277, 1277, 1295, 1295]}, "dispersion_cm-1": {"(ζ, 0, 0)": {"ζ = 0": [0, 0, 0, 94, 101, 125, 133, 135, 138, 175, 185, 187, 198, 209, 217, 218, 219, 222, 223, 241, 246, 246, 254, 273, 287, 293, 308, 311, 314, 320, 323, 344, 356, 359, 364, 379, 381, 382, 394, 417, 430, 435, 442, 453, 458, 489, 525, 525, 533, 534, 537, 540, 565, 598, 599, 613, 615, 628, 633, 644, 648, 651, 745, 745, 745, 746, 926, 928, 932, 935, 1221, 1224, 1272, 1305, 1330, 1346, 1379, 1394], "ζ = 1/4*": [38, 53, 82, 103, 107, 110, 122, 135, 143, 154, 174, 184, 201, 208, 215, 216, 220, 221, 226, 236, 243, 247, 273, 277, 287, 292, 292, 307, 320, 322, 326, 337, 358, 359, 363, 376, 379, 381, 397, 413, 432, 435, 438, 456, 458, 474, 526, 527, 532, 533, 551, 551, 566, 594, 599, 611, 620, 621, 630, 644, 649, 651, 745, 745, 745, 746, 927, 928, 932, 934, 1221, 1223, 1273, 1313, 1323, 1357, 1377, 1385], "ζ = 1/2": [75, 75, 98, 98, 121, 121, 126, 126, 156, 156, 161, 161, 178, 178, 222, 222, 230, 230, 235, 235, 246, 246, 276, 276, 289, 289, 297, 297, 321, 321, 331, 331, 361, 361, 366, 366, 380, 380, 405, 405, 435, 435, 444, 444, 462, 462, 530, 530, 530, 530, 564, 564, 576, 576, 604, 604, 622, 622, 633, 633, 652, 652, 745, 745, 746, 746, 927, 927, 933, 933, 1221, 1221, 1288, 1288, 1353, 1353, 1374, 1374]}, "(0, ζ, 0)": {"ζ = 0": [0, 0, 0, 101, 125, 128, 133, 135, 138, 160, 180, 185, 198, 209, 217, 218, 218, 221, 222, 223, 241, 246, 249, 273, 287, 293, 309, 314, 314, 320, 322, 323, 351, 359, 364, 379, 381, 382, 415, 416, 430, 435, 442, 458, 486, 508, 525, 525, 530, 533, 534, 537, 565, 586, 599, 604, 615, 617, 633, 644, 647, 653, 745, 745, 745, 746, 926, 928, 932, 935, 1221, 1232, 1286, 1286, 1305, 1346, 1394, 1394], "ζ = 1/4*": [31, 46, 66, 88, 116, 121, 132, 148, 153, 159, 170, 181, 191, 198, 202, 210, 215, 226, 228, 243, 248, 249, 255, 269, 288, 292, 300, 309, 318, 320, 322, 323, 349, 360, 363, 370, 379, 381, 416, 419, 434, 436, 442, 454, 495, 509, 525, 525, 531, 534, 534, 537, 566, 580, 602, 606, 613, 616, 634, 643, 647, 650, 745, 745, 745, 746, 928, 929, 931, 934, 1226, 1233, 1279, 1282, 1316, 1342, 1393, 1394], "ζ = 1/2": [61, 61, 87, 87, 125, 125, 126, 126, 170, 170, 171, 171, 175, 175, 212, 212, 213, 213, 236, 236, 260, 260, 268, 268, 290, 290, 292, 292, 321, 321, 324, 324, 354, 354, 361, 361, 380, 380, 418, 418, 437, 437, 446, 446, 506, 506, 525, 525, 534, 534, 535, 535, 569, 569, 608, 608, 612, 612, 638, 638, 648, 648, 745, 745, 746, 746, 929, 929, 932, 932, 1234, 1234, 1275, 1275, 1331, 1331, 1394, 1394]}, "(0, 0, ζ)": {"ζ = 0": [0, 0, 0, 94, 101, 125, 133, 135, 138, 160, 180, 189, 198, 209, 217, 218, 218, 219, 222, 223, 241, 246, 252, 273, 287, 293, 308, 309, 314, 320, 322, 343, 344, 359, 364, 381, 382, 394, 416, 430, 435, 442, 442, 453, 458, 486, 525, 530, 533, 534, 537, 540, 565, 573, 599, 604, 613, 615, 633, 644, 647, 651, 745, 745, 746, 798, 926, 928, 932, 935, 1221, 1224, 1232, 1286, 1305, 1330, 1346, 1394], "ζ = 1/4*": [89, 94, 108, 137, 145, 156, 161, 167, 170, 172, 200, 203, 208, 213, 227, 227, 239, 240, 249, 257, 268, 270, 280, 283, 292, 296, 298, 306, 320, 325, 328, 331, 360, 360, 363, 375, 376, 412, 416, 425, 435, 441, 447, 452, 473, 482, 517, 524, 529, 537, 546, 553, 560, 579, 598, 599, 603, 606, 629, 629, 635, 639, 764, 767, 768, 794, 923, 925, 925, 928, 1216, 1216, 1224, 1275, 1290, 1294, 1307, 1347], "ζ = 1/2": [114, 114, 154, 154, 157, 157, 175, 175, 196, 196, 202, 202, 227, 227, 240, 240, 257, 257, 258, 258, 284, 284, 284, 284, 323, 323, 325, 325, 337, 337, 339, 339, 366, 366, 367, 367, 382, 382, 429, 429, 437, 437, 441, 441, 494, 494, 525, 525, 527, 527, 557, 557, 560, 560, 592, 592, 598, 598, 626, 626, 628, 628, 785, 785, 787, 787, 921, 921, 923, 923, 1212, 1212, 1226, 1226, 1275, 1275, 1296, 1296]}}, "density_of_states": {"bin_width_cm-1": 100, "percent_of_modes": [2, 13, 18, 15, 10, 12, 8, 5, 0, 5, 0, 0, 7, 3]}, "mean_frequency_cm-1": 504, "mean_frequency_by_element_cm-1": {"Li": 417, "Ca": 231, "B": 899, "O": 476}, "debye_temperature_of_the_mean_frequency_K": 967, "widest_gap_cm-1": 277, "branch_groups": [{"branches": 46, "range_cm-1": [0, 509], "kinetic_energy_percent": {"O": 46, "Li": 36, "Ca": 13}}, {"branches": 16, "range_cm-1": [517, 653], "kinetic_energy_percent": {"O": 50, "Li": 45}}, {"branches": 4, "range_cm-1": [745, 798], "kinetic_energy_percent": {"B": 74, "O": 24}}, {"branches": 4, "range_cm-1": [921, 935], "kinetic_energy_percent": {"O": 99}}, {"branches": 8, "range_cm-1": [1212, 1394], "kinetic_energy_percent": {"B": 73, "O": 26}}], "zero_point_energy_meV_per_atom": 93.8, "vibrational_free_energy_meV_per_atom": {"50 K": 94, "100 K": 93, "200 K": 87, "298 K": 76, "600 K": 9, "1000 K": -131}, "vibrational_entropy_J_per_K_mol_atoms": {"50 K": 0.5, "100 K": 2.6, "200 K": 8.5, "298 K": 14.2, "600 K": 27.5, "1000 K": 39.1}, "isochoric_heat_capacity_J_per_K_mol_atoms": {"50 K": 1.4, "100 K": 5.3, "200 K": 12.1, "298 K": 16.2, "600 K": 21.5, "1000 K": 23.5}, "isochoric_specific_heat_at_298_K_J_per_g_K": 1.13, "mean_on_site_force_constant_N_per_m": {"Li": 79, "Ca": 152, "B": 624, "O": 307}, "rms_displacement_along_one_axis_at_298_K_Å": {"Li": 0.115, "Ca": 0.084, "B": 0.081, "O": 0.093}, "rms_displacement_along_one_axis_at_0_K_Å": {"Li": 0.083, "Ca": 0.048, "B": 0.054, "O": 0.059}, "rms_displacement_by_axis_at_298_K_Å": {"Li": {"a": 0.12, "b": 0.112, "c": 0.113}, "Ca": {"a": 0.081, "b": 0.094, "c": 0.077}, "B": {"a": 0.08, "b": 0.08, "c": 0.084}, "O": {"a": 0.087, "b": 0.089, "c": 0.103}}}, "ground_state": {"method": "r²SCAN", "program": "dft", "energy_above_hull_meV_per_atom": 0, "magnetic_order": "none"}, "notes_on_the_results": {"notes": ["The optical frequencies at Γ are without the shift of the longitudinal modes, which takes none above the highest.", "The zone's boundary is listed only where a wave doubles the cell. The softest mode there has 54% of its kinetic energy on O, 23% on Ca and 14% on Li, and moves the atoms mostly along c."]}, "run_times": {"this_property": ["r²SCAN single point (26 atoms, 48 k-points): 13 s on 4 vCPUs (AMD EPYC).", "r²SCAN single point, 110 runs: from 5 s (26 atoms, 48 k-points) to 19 s (52 atoms, 24 k-points) on 16 vCPUs (AMD EPYC), summing to 25 min.", "r²SCAN DFPT permittivity and Born charges with their ground state (26 atoms, 40 k-points, further k-points of its own for the field's response): 11 s on 16 vCPUs (AMD EPYC).", "phonopy, phonon spectrum and thermal properties from given force constants (26 atoms): 5 s on 4 vCPUs (AMD EPYC).", "phonopy, phonon density of states from given force constants (26 atoms): 3 s on 4 vCPUs (AMD EPYC).", "phonopy, phonon dispersion from given force constants (26 atoms): 2 s on 4 vCPUs (AMD EPYC).", "Together these used 6.7 vCPU-hours."]}}